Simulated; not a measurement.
{"property": "capture of carriers at a defect's level", "host": "β-Si₃N₄", "formula": "Si3N4", "space_group": "P6_3/m", "defect": "O on a site of N next to O on a site of N", "symbol": "O_N–O_N", "level": "(0/-1)", "lies_on": "site 1 of N's 2 kinds (3 Si at a mean 1.73 Å in the crystal) and site 2 of N's 2 kinds (3 Si at a mean 1.74 Å in the crystal)", "series": ["Capture at the levels of O_N–O_N in β-Si₃N₄", "Capture at the (0/-1) level of O_N in β-Si₃N₄, alone and with a neighbouring defect"], "method": "Every value is calculated by DFT, and not measured, in our plane-wave PAW DFT code. Each is under its method's name: the screened hybrid HSE06; DD-r²SCAN, which is r²SCAN with a share of 1/ε∞ = 0.248 of unscreened exact exchange; the middle-range hybrid HISS; or plain r²SCAN, whose gap is too narrow. The cell has 168 sites, on r²SCAN's lattice, with one mean-value k-point and smooth cutoffs centred on 510 eV (HSE06 and HISS) and 540 eV (DD-r²SCAN and r²SCAN). Each charge's start came from a search of many sites, shapes and spins in r²SCAN and HSE06, on an earlier build. HSE06 relaxed those starts. To find two states that a downhill path joins, one charge's structure is then given the other charge and relaxed. Each method relaxed both states at those spins, and followed each along the line through the minima, with closed shells kept unpolarised. Lower electronic states were searched for at both minima's structures, and not at the other points. The points take a looser SCF tolerance than the default, which moved a test's energy by under 0.2 meV. Where the carrier leaves its orbital on the defect, the difference of the two curves is extended as a straight line. Levels have Kumagai and Oba's correction (Phys. Rev. B 89, 195205), and count from that method's own band edges. The ions beyond the cell are added, as a second vibration that a point charge displaces, to the relaxation energies, Huang–Rhys factors, light, barriers and cross-sections. Cross-sections follow Alkauskas, Yan and Van de Walle (Phys. Rev. B 90, 075202), on each method's anharmonic curves. All take HSE06's electron–phonon coupling with the bands within 26 meV of the edge, uncorrected for the cell's charge, and a point charge's Sommerfeld factor at HSE06's harmonic mean mass. That analysis is by our own code. There is no spin–orbit coupling, dispersion term, vibrational entropy or narrowing of the gap by vibrations.", "lab_check": {"result": "This kind missed most of the marks that were set before it was compared with measurements. Only its levels passed. The figures are HSE06's, mostly for Si, Ge and GaN, and no gate oxide or silicon nitride was checked.", "levels": "Passed in HSE06 and DD-r²SCAN, and missed in the other two. 55 of 57 were found, and missed by 0.13 eV on average (10% of the gap), and by up to 0.67. DD-r²SCAN's missed by 0.13, HISS's by 0.18 and r²SCAN's by 0.28. Differences within a host missed by 0.14 eV, which is 90% of their mean size, though those over 0.2 eV had the right sign in 93% of pairs. The only three in oxides (Ga₂O₃ and ZnO) were all about 0.4 eV too shallow (34 to 71% of their depth). HSE06's gaps of GaN and AlN are 8% too narrow, and the other hybrids' 5 to 16% too wide. Oxides' gaps may be further off.", "relaxation_energies": "Missed. 20 were too large by 0.17 eV on average (53% of the measured mean), as an offset and not a factor, and the other hybrids' were larger still. In GaN about 0.07 eV of that comes from how the measured ones are defined. Changes within a host were good to 28%, and those over 0.1 eV had the right sign in 96% of pairs. Ten phonon energies were 37% too low, largely as they leave out the ions beyond the cell.", "light": "Missed. All 16 energies were too low, by 0.45 eV on average (17%; DD-r²SCAN's missed by 12% and HISS's by 11%) and by up to 1.3 in ZnO, though changes over 0.2 eV within a host all had the right sign. Ten widths in GaN were within 11% on average, but their order was unreliable.", "cross_sections": "Missed badly. 30 of 44 got a value. The 16 that release under three times their relaxation energy were off by a median factor of 10, and by up to 10⁵. The other 14 were off by a median factor of about 6,000, and by up to 10¹⁰ or more, nearly all too low, as were all 7 at attractive centres.", "barriers": "Missed. The cross-sections' own had a value for only 11, which missed by 0.02 eV on average, or as much as their size. Of the 16 classical barriers on the curves, 8 were under 0.1 eV, and the rest were 0.12 to 2.3 eV. So a high barrier or a small cross-section here doesn't show that the real capture is slow."}, "known_error": "A random sample, of 69 levels of 25 defects, was repeated in HSE06 in a cell about twice as large, at one k-point. In gaps over 2 eV the levels moved by 0.3% of the gap on average, the relaxation energies by 1.5% of their mean and the barriers by 5% of theirs. In narrower gaps those were 1.3%, 7% and 27%, the last mostly in a few cases. Cross-sections typically moved under twofold, but at worst by over 10⁵ (in Ge). By the later, fuller set of those repeats, about one in nine distances between the minima, and one in seven Huang–Rhys factors, moved by 10% or more. Searching 26 crossings in all coordinates changed their barriers by about 20% of their mean, and lowered 5 by over 0.1 eV. In a small cell, VASP's HSE06 repeated 172 sums of the two relaxation energies to 0.3% of their mean in the wider gaps, and to 0.5% in the narrower. In one more it ended in another electronic state, and was 55% higher. A barrier that rests on an extended curve is rough. Searching 61 defects again, with three times the random moves, found a lower state at 7 of their 183 stable charges (4%).", "definitions": "Q is the mass-weighted distance along the straight line from the higher charge's minimum (x = 0) to the lower's (x = 1). A charge's relaxation energy is its energy at the other's structure above its own minimum. Its phonon energy is from the cell's curvature along Q about that minimum, and its Huang–Rhys factor counts the phonons in its relaxation. A barrier on the curves is the least classical energy at which the two states meet, with the carrier at its band's edge. Tunnelling or a crossing off the line can make a real activation energy far lower, and a repulsive centre's field adds to it. Marcus's is (released − λ)²/4λ, for the mean relaxation energy λ, where the two are within twofold. A capture is inverted if it releases more than the final charge's relaxation energy. Light's energies are vertical ones, between the level and that band's edge. They're given where they lie in the gap and both charges keep the carrier on the defect, and don't show that it glows. A width is at half height, for a Gaussian. It takes one vibration along the line for all those in the cell, and so is narrower than they would give wherever soft and stiff ones both take part. A cross-section is for direct capture by many phonons alone, into one final structure, and is the coefficient over √(3kT/m), with the density-of-states mass. It leaves out capture through excited or hydrogen-like states, other vibrations, Auger capture and light, so a real one can be far larger. The carrier is taken to be in its band, though many oxides trap holes by themselves. A host's atom between the sites, with an empty site beside it, has sometimes just swung aside by about 1 Å, with its bonds whole. A small v is a vacancy.", "notes_with_values_in_HSE06_unless_they_name_another_method": ["Some of these results are doubtful; see the notes after them."], "band_gap_eV": {"HSE06": 5.77, "DD-r²SCAN": 6.95, "HISS": 6.62, "r²SCAN": 4.99}, "level_above_valence_band_eV": {"HSE06": 4.53, "DD-r²SCAN": 5.05, "HISS": 5.1, "r²SCAN": 3.84}, "distance_between_the_minima_u½Å": {"HSE06": 1.8, "DD-r²SCAN": 1.77, "HISS": 1.75, "r²SCAN": 1.84}, "longest_move_of_an_atom_Å": {"HSE06": 0.23, "DD-r²SCAN": 0.23, "HISS": 0.22, "r²SCAN": 0.24}, "part_of_each_relaxation_energy_from_ions_beyond_the_cell_eV": 0.21, "states": [{"charge": 0, "net_spin_μB": 0, "structure_in_HSE06": "One Si lies between the sites, with 2 N at 1.77 to 1.79 Å. One O lies on a 3-fold site of N, with 2 Si at 1.64 Å. One O lies on a 3-fold site of N, with 2 Si at 1.67 to 1.69 Å. A 4-fold site of Si is empty, 1.64 Å from the Si, 1.94 Å from the O and 1.95 Å from the O.", "relaxation_energy_eV": {"HSE06": 0.97, "DD-r²SCAN": 1.01, "HISS": 1.01, "r²SCAN": 0.98}, "phonon_energy_meV": {"HSE06": 46, "DD-r²SCAN": 47, "HISS": 48, "r²SCAN": 45}, "Huang_Rhys_factor": {"HSE06": 18.0, "DD-r²SCAN": 19.0, "HISS": 18.0, "r²SCAN": 19.0}}, {"charge": -1, "net_spin_μB": 1, "structure_in_HSE06": "One Si lies between the sites, with 2 N at 1.84 to 1.88 Å. One O lies on a 3-fold site of N, with 2 Si at 1.63 Å. One O lies 0.37 Å from a 3-fold site of N, with 2 Si at 1.63 to 1.65 Å. A 4-fold site of Si is empty, 1.82 Å from the Si, 1.94 Å from the O and 2.06 Å from the O.", "relaxation_energy_eV": {"HSE06": 1.06, "DD-r²SCAN": 1.11, "HISS": 1.12, "r²SCAN": 1.06}, "phonon_energy_meV": {"HSE06": 47, "DD-r²SCAN": 49, "HISS": 49, "r²SCAN": 46}, "Huang_Rhys_factor": {"HSE06": 20.0, "DD-r²SCAN": 20.0, "HISS": 20.0, "r²SCAN": 20.0}}], "electron_capture": {"reaction": "O_N–O_N(0) + e⁻ → O_N–O_N(-1)", "centre": "neutral", "energy_released_eV": {"HSE06": 1.24, "DD-r²SCAN": 1.9, "HISS": 1.53, "r²SCAN": 1.15}, "barrier_rests_on_an_extended_curve_in": "HSE06 and r²SCAN", "barrier_on_the_curves_eV": {"HSE06": 0.01, "HISS": 0.04, "r²SCAN": 0.0}, "Marcus's_barrier_eV": {"HSE06": 0.01, "DD-r²SCAN": 0.17, "HISS": 0.05, "r²SCAN": 0.0}, "emitted_light_eV": {"HSE06": 0.18, "DD-r²SCAN": 0.79, "HISS": 0.41, "r²SCAN": 0.09}, "its_width_at_0_K_eV": {"DD-r²SCAN": 0.63}, "absorbed_light_that_frees_the_carrier_eV": {"HSE06": 2.21, "DD-r²SCAN": 2.91, "HISS": 2.54, "r²SCAN": 2.13}, "direct_multiphonon_cross_section_at_300_K_cm²": {"HSE06": 2e-16, "DD-r²SCAN": 1.3e-17, "HISS": 1e-16, "r²SCAN": 2.3e-16}, "its_range_among_the_hybrids_in_decades": 1.2, "in_HSE06": {"coupling_eV_per_u½Å": 0.0064, "coupling_taken_at": "O_N–O_N(-1)", "Sommerfeld_factor_at_300_K": 1.0, "coefficient_at_300_K_cm³_per_s": 2.7e-09, "cross_section_cm²": {"150 K": 2.8e-16, "450 K": 1.6e-16}, "its_activation_energy_near_300_K_eV": -0.01}}, "hole_capture": {"reaction": "O_N–O_N(-1) + h⁺ → O_N–O_N(0)", "centre": "attractive", "energy_released_eV": {"HSE06": 4.53, "DD-r²SCAN": 5.05, "HISS": 5.1, "r²SCAN": 3.84}, "barrier_on_the_curves_eV": {"HSE06": "over 2.5", "DD-r²SCAN": "over 2.5", "HISS": "over 2.5", "r²SCAN": "over 2.5"}, "Marcus's_barrier_eV": {"HSE06": "over 2.5", "DD-r²SCAN": "over 2.5", "HISS": "over 2.5", "r²SCAN": 1.95}, "emitted_light_eV": {"HSE06": 3.55, "DD-r²SCAN": 4.04, "HISS": 4.09, "r²SCAN": 2.86}, "its_width_at_0_K_eV": {"HSE06": 0.56, "DD-r²SCAN": 0.58, "HISS": 0.58, "r²SCAN": 0.56}, "absorbed_light_that_frees_the_carrier_eV": {"HSE06": 5.59, "DD-r²SCAN": 6.16, "HISS": 6.22, "r²SCAN": 4.9}, "doubts_on_the_cross_section": "In HSE06 the capture releases over three times its relaxation energy, where one vibration gives far too little, and other routes usually take over. An attractive centre often captures much faster through its hydrogen-like states.", "direct_multiphonon_cross_section_at_300_K_cm²": {"HSE06": "under 1e-24", "DD-r²SCAN": "under 1e-24", "HISS": "under 1e-24", "r²SCAN": "under 1e-24"}, "in_HSE06": {"coupling_eV_per_u½Å": 0.0089, "coupling_taken_at": "O_N–O_N(0)", "Sommerfeld_factor_at_300_K": 21.0}}, "agreement_between_methods": {"the_level_lies": {"in the gap's upper half": "HSE06, DD-r²SCAN, HISS and r²SCAN"}, "the_lower_barrier_on_the_curves_is": {"the electron's": "HSE06, DD-r²SCAN, HISS and r²SCAN"}, "the_electron's_capture_is": {"inverted": "HSE06, DD-r²SCAN, HISS and r²SCAN"}, "the_hole's_capture_is": {"inverted": "HSE06, DD-r²SCAN, HISS and r²SCAN"}, "range_of_λ_among_the_hybrids_as_percent_of_its_mean": 5}, "atoms_in_HSE06": {"orbital_that_takes_the_carrier": "By Löwdin's projections at x = 0.5 and one k-point, which can make like atoms differ, it has 66% on Si1 (mostly p), and 3% on the half of the atoms that is furthest from the defect.", "bonds_and_near_distances_that_change_most_Å_from_0_to_-1": ["Si1–N2 1.795 → 1.883", "Si1–N1 1.772 → 1.838", "Si4–O2 1.669 → 1.625", "Si5–O2 1.689 → 1.653", "Si7–N1 1.727 → 1.694", "Si6–N4 1.703 → 1.731"], "columns": "atom | place at x = 0, in Å from the defect's middle | move to x = 1, in Å | moments at x = 0 and 1, in μB | Bader charges likewise", "nearest_atoms": ["Si1 | 1.49 -0.52 -0.54 | 0.17 -0.03 -0.14 | 0.00 0.48 | 1.62 1.02", "O1 | -1.54 1.31 -0.35 | -0.01 0.00 0.01 | 0.00 0.00 | -1.68 -1.68", "O2 | 0.04 -0.94 1.25 | -0.20 -0.02 0.11 | 0.00 0.05 | -1.68 -1.70", "Si2 | -1.19 2.91 -0.36 | 0.00 0.00 0.00 | 0.00 0.00 | 3.23 3.23", "Si3 | -2.98 0.53 -0.36 | 0.00 0.00 0.00 | 0.00 0.00 | 3.23 3.22", "Si4 | 0.01 0.12 2.54 | -0.03 0.00 0.02 | 0.00 0.01 | 3.22 3.23", "Si5 | 0.19 -2.62 1.14 | 0.01 0.07 -0.02 | 0.00 0.03 | 3.22 3.21", "N1 | 1.45 1.24 -0.40 | 0.01 0.01 0.01 | 0.00 0.05 | -2.40 -2.45", "N2 | 0.28 -0.87 -1.81 | -0.08 -0.01 0.00 | 0.00 0.05 | -2.37 -2.38", "Si6 | 2.25 1.76 -1.84 | 0.01 -0.05 0.01 | 0.00 0.07 | 3.19 3.17", "Si7 | 2.23 1.70 1.07 | -0.02 -0.02 -0.01 | 0.00 0.03 | 3.19 3.18", "N3 | 3.81 0.99 -1.83 | 0.09 0.11 -0.01 | 0.00 0.04 | -2.39 -2.40", "N4 | 2.44 3.45 -1.83 | 0.00 -0.02 -0.02 | 0.00 0.00 | -2.40 -2.40"]}, "curves_in_HSE06": {"columns": "x | Q in u½Å | the cell's energy in eV above its own minimum, of O_N–O_N(0) | of O_N–O_N(-1). Brackets mark a point that the curve leaves out, as one charge's electrons are changing their state there or before it, and a dash one that wasn't obtained.", "points": ["-1.65 | -2.98 | 2.659 | –", "-1.25 | -2.25 | 1.426 | –", "-0.84 | -1.51 | 0.613 | (2.242)", "-0.42 | -0.75 | 0.148 | (1.606)", "0.00 | 0.00 | 0.000 | 0.852", "0.25 | 0.45 | 0.050 | 0.484", "0.50 | 0.90 | 0.198 | 0.215", "0.75 | 1.35 | 0.438 | 0.053", "1.00 | 1.80 | 0.766 | 0.000", "1.40 | 2.53 | 1.471 | 0.136", "1.85 | 3.33 | 2.485 | 0.592", "2.32 | 4.17 | 3.792 | 1.391", "2.82 | 5.07 | 5.455 | 2.591"]}, "host_crystal": {"primitive_cell_Å": ["0.0000 0.0000 -2.9061", "3.8027 -6.5865 0.0000", "-7.6055 0.0000 0.0000"], "supercell_matrix": [[0, 2, 1], [0, 1, -1], [-4, -1, 0]], "nearest_image_Å": 13.2, "means_over_directions_in_r²SCAN": {"optical_permittivity": 4.02, "static_permittivity": 7.75, "mean_longitudinal_optical_phonon_meV": 130}, "masses_of_one_band_and_valley_in_HSE06": {"electron": {"density_of_states": 0.71, "harmonic_mean": 0.47}, "hole": {"density_of_states": 1.0, "harmonic_mean": 0.96}}}, "notes_on_the_results": {"notes_with_values_in_HSE06_unless_they_name_another_method": ["O_N–O_N(-1) is never the lowest charge (a negative U), by at least 0.28 eV: 0 and -2 are equal at 4.26 eV from the valence band's edge, though their lowest states and its own aren't all on one kind of site.", "When the lowest O_N–O_N(0) was given an electron, it relaxed to a state 0.09 eV above the lowest O_N–O_N(-1), which lies on site 1 of N's 2 kinds (3 Si at a mean 1.73 Å in the crystal) and site 2 of N's 2 kinds (3 Si at a mean 1.74 Å in the crystal)."]}, "run_times": ["HSE06 relaxation and search for lower electronic states in our DFT code, 4 runs (168 atoms): 16 to 29 s each on one H100.", "HSE06 in our DFT code: both charges' relaxations, the points of both curves, and the searches for lower electronic states (168 atoms): 135 s on one H100.", "HSE06 relaxation of the perfect supercell, and band edges in the primitive cell, in our DFT code (168 atoms): 12 s on one H200.", "HSE06 electron–phonon couplings with the band edges in our DFT code (168 atoms): 109 s on one H100.", "DD-r²SCAN in our DFT code: both charges' relaxations, the points of both curves, and the searches for lower electronic states (168 atoms): 162 s on one H100.", "DD-r²SCAN relaxation of the perfect supercell, and band edges in the primitive cell, in our DFT code (168 atoms): 16 s on one H200.", "HISS in our DFT code: both charges' relaxations, the points of both curves, and the searches for lower electronic states (168 atoms): 176 s on one H100.", "HISS relaxation of the perfect supercell, and band edges in the primitive cell, in our DFT code (168 atoms): 27 s on one H200.", "r²SCAN in our DFT code: both charges' relaxations, the points of both curves, and the searches for lower electronic states (168 atoms): 599 s on 32 vCPUs (AMD EPYC 9755).", "r²SCAN relaxation of the perfect supercell, and band edges in the primitive cell, in our DFT code (168 atoms): 9 s on 32 vCPUs (AMD EPYC)."]}